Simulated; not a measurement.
{"series": "Responses to fields and strains: AlN with n Lu on cation sites, in a cell of 48 formula units, as a film at 0% strain", "what_changes": "the number n", "about": "These values are gathered from the members' own records, and the series may have further members that aren't given here. A pair of members is compared in the methods that have both. The methods disagree on it if two put it in opposite orders, each by more than any stated margin, and it's otherwise too close to tell if one is within that margin. Signs are counted likewise. A percentage is null where the mean size is within the margin. Agreement between methods doesn't show that they're right.", "quantities": [{"quantity": "the wurtzite phase's static permittivity along c", "methods_and_checks": ["DFT, for one domain at 0 K, from structures that the learned potential PET-MAD proposed. Each functional has its own relaxations. Against measurements, the static permittivity of stress-free cells in r²SCAN+rVV10 had errors of −35 to +15% (9 values) in AlN and its alloys."], "members": [{"member": "n = 0 (Al48N48)", "r²SCAN+rVV10": 9.15, "r²SCAN": 9.17, "PBEsol": 9.8, "LDA": 9.53}, {"member": "n = 4 (Al44Lu4N48)", "r²SCAN+rVV10": 9.93, "r²SCAN": 9.95, "PBEsol": 10.6, "LDA": 10.33}, {"member": "n = 8 (Al40Lu8N48)", "r²SCAN+rVV10": 10.68, "r²SCAN": 10.72, "PBEsol": 11.38, "LDA": 11.11}, {"member": "n = 16 (Al32Lu16N48)", "r²SCAN+rVV10": 12.13, "r²SCAN": 12.15, "PBEsol": 12.89, "LDA": 12.62}], "agreement": {"margin": 0.05, "all methods": {"on_each_member's_sign": {"agree": 4, "disagree": 0}, "on_each_pair's_order": {"agree": 6, "disagree": 0}}, "r²SCAN against r²SCAN+rVV10": {"on_each_member's_sign": {"agree": 4, "disagree": 0}, "on_each_pair's_order": {"agree": 6, "disagree": 0}, "mean_difference": 0.025, "mean_absolute_difference_as_percent_of_the_mean_size": 0.2, "mean_absolute_difference_in_changes_between_members_as_percent_of_their_mean_size": 0.6}, "PBEsol against r²SCAN+rVV10": {"on_each_member's_sign": {"agree": 4, "disagree": 0}, "on_each_pair's_order": {"agree": 6, "disagree": 0}, "mean_difference": 0.695, "mean_absolute_difference_as_percent_of_the_mean_size": 6.6, "mean_absolute_difference_in_changes_between_members_as_percent_of_their_mean_size": 3.7}, "LDA against r²SCAN+rVV10": {"on_each_member's_sign": {"agree": 4, "disagree": 0}, "on_each_pair's_order": {"agree": 6, "disagree": 0}, "mean_difference": 0.425, "mean_absolute_difference_as_percent_of_the_mean_size": 4.1, "mean_absolute_difference_in_changes_between_members_as_percent_of_their_mean_size": 3.7}}}, {"quantity": "the wurtzite phase's e33, in C/m²", "methods_and_checks": ["DFT, for one domain at 0 K, from structures that the learned potential PET-MAD proposed. Each functional has its own relaxations. Against measurements, the constants e of stress-free cells in r²SCAN+rVV10 had errors of −13 to +24% (14 values) in AlN and its alloys."], "members": [{"member": "n = 0 (Al48N48)", "r²SCAN+rVV10": 1.51, "r²SCAN": 1.47, "PBEsol": 1.59, "LDA": 1.65}, {"member": "n = 4 (Al44Lu4N48)", "r²SCAN+rVV10": 1.71, "r²SCAN": 1.65, "PBEsol": 1.78, "LDA": 1.85}, {"member": "n = 8 (Al40Lu8N48)", "r²SCAN+rVV10": 1.85, "r²SCAN": 1.8, "PBEsol": 1.93, "LDA": 2.01}, {"member": "n = 16 (Al32Lu16N48)", "r²SCAN+rVV10": 2.16, "r²SCAN": 2.09, "PBEsol": 2.25, "LDA": 2.35}], "agreement": {"margin": 0.015, "all methods": {"on_each_member's_sign": {"agree": 4, "disagree": 0}, "on_each_pair's_order": {"agree": 6, "disagree": 0}}, "r²SCAN against r²SCAN+rVV10": {"on_each_member's_sign": {"agree": 4, "disagree": 0}, "on_each_pair's_order": {"agree": 6, "disagree": 0}, "mean_difference": -0.055, "mean_absolute_difference_as_percent_of_the_mean_size": 3.0, "mean_absolute_difference_in_changes_between_members_as_percent_of_their_mean_size": 4.8}, "PBEsol against r²SCAN+rVV10": {"on_each_member's_sign": {"agree": 4, "disagree": 0}, "on_each_pair's_order": {"agree": 6, "disagree": 0}, "mean_difference": 0.08, "mean_absolute_difference_as_percent_of_the_mean_size": 4.4, "mean_absolute_difference_in_changes_between_members_as_percent_of_their_mean_size": 2.9}, "LDA against r²SCAN+rVV10": {"on_each_member's_sign": {"agree": 4, "disagree": 0}, "on_each_pair's_order": {"agree": 6, "disagree": 0}, "mean_difference": 0.157, "mean_absolute_difference_as_percent_of_the_mean_size": 8.7, "mean_absolute_difference_in_changes_between_members_as_percent_of_their_mean_size": 8.1}}}, {"quantity": "the wurtzite phase's d33 with its plane clamped, in pm/V", "methods_and_checks": ["DFT, for one domain at 0 K, from structures that the learned potential PET-MAD proposed. Each functional has its own relaxations. Against measurements, the constants d of stress-free cells in r²SCAN+rVV10 had errors of −22 to +28% (9 values) in AlN and its alloys."], "members": [{"member": "n = 0 (Al48N48)", "r²SCAN+rVV10": 3.93, "r²SCAN": 3.82, "PBEsol": 4.48, "LDA": 4.44}, {"member": "n = 4 (Al44Lu4N48)", "r²SCAN+rVV10": 5.17, "r²SCAN": 5.01, "PBEsol": 5.88, "LDA": 5.84}, {"member": "n = 8 (Al40Lu8N48)", "r²SCAN+rVV10": 6.37, "r²SCAN": 6.18, "PBEsol": 7.26, "LDA": 7.25}, {"member": "n = 16 (Al32Lu16N48)", "r²SCAN+rVV10": 9.46, "r²SCAN": 9.12, "PBEsol": 10.81, "LDA": 10.81}], "agreement": {"margin": 0.05, "all methods": {"on_each_member's_sign": {"agree": 4, "disagree": 0}, "on_each_pair's_order": {"agree": 6, "disagree": 0}}, "r²SCAN against r²SCAN+rVV10": {"on_each_member's_sign": {"agree": 4, "disagree": 0}, "on_each_pair's_order": {"agree": 6, "disagree": 0}, "mean_difference": -0.2, "mean_absolute_difference_as_percent_of_the_mean_size": 3.2, "mean_absolute_difference_in_changes_between_members_as_percent_of_their_mean_size": 4.0}, "PBEsol against r²SCAN+rVV10": {"on_each_member's_sign": {"agree": 4, "disagree": 0}, "on_each_pair's_order": {"agree": 6, "disagree": 0}, "mean_difference": 0.875, "mean_absolute_difference_as_percent_of_the_mean_size": 14.0, "mean_absolute_difference_in_changes_between_members_as_percent_of_their_mean_size": 14.5}, "LDA against r²SCAN+rVV10": {"on_each_member's_sign": {"agree": 4, "disagree": 0}, "on_each_pair's_order": {"agree": 6, "disagree": 0}, "mean_difference": 0.852, "mean_absolute_difference_as_percent_of_the_mean_size": 13.7, "mean_absolute_difference_in_changes_between_members_as_percent_of_their_mean_size": 15.3}}}, {"quantity": "the wurtzite phase's thickness coupling kt², in %", "methods_and_checks": ["DFT, for one domain at 0 K, from structures that the learned potential PET-MAD proposed. Each functional has its own relaxations. Against measurements, the coupling of stress-free cells in r²SCAN+rVV10 had errors of −4 to +94% (7 values) in AlN and its alloys."], "members": [{"member": "n = 0 (Al48N48)", "r²SCAN+rVV10": 6.8, "r²SCAN": 6.5, "PBEsol": 7.6, "LDA": 8.0}, {"member": "n = 4 (Al44Lu4N48)", "r²SCAN+rVV10": 9.1, "r²SCAN": 8.6, "PBEsol": 10.0, "LDA": 10.6}, {"member": "n = 8 (Al40Lu8N48)", "r²SCAN+rVV10": 11.1, "r²SCAN": 10.5, "PBEsol": 12.2, "LDA": 12.9}, {"member": "n = 16 (Al32Lu16N48)", "r²SCAN+rVV10": 16.0, "r²SCAN": 15.1, "PBEsol": 17.6, "LDA": 18.5}], "agreement": {"margin": 0.15, "all methods": {"on_each_member's_sign": {"agree": 4, "disagree": 0}, "on_each_pair's_order": {"agree": 6, "disagree": 0}}, "r²SCAN against r²SCAN+rVV10": {"on_each_member's_sign": {"agree": 4, "disagree": 0}, "on_each_pair's_order": {"agree": 6, "disagree": 0}, "mean_difference": -0.575, "mean_absolute_difference_as_percent_of_the_mean_size": 5.3, "mean_absolute_difference_in_changes_between_members_as_percent_of_their_mean_size": 6.4}, "PBEsol against r²SCAN+rVV10": {"on_each_member's_sign": {"agree": 4, "disagree": 0}, "on_each_pair's_order": {"agree": 6, "disagree": 0}, "mean_difference": 1.1, "mean_absolute_difference_as_percent_of_the_mean_size": 10.2, "mean_absolute_difference_in_changes_between_members_as_percent_of_their_mean_size": 8.8}, "LDA against r²SCAN+rVV10": {"on_each_member's_sign": {"agree": 4, "disagree": 0}, "on_each_pair's_order": {"agree": 6, "disagree": 0}, "mean_difference": 1.75, "mean_absolute_difference_as_percent_of_the_mean_size": 16.3, "mean_absolute_difference_in_changes_between_members_as_percent_of_their_mean_size": 14.2}}}, {"quantity": "the wurtzite phase's C33, in GPa", "methods_and_checks": ["DFT, for one domain at 0 K, from structures that the learned potential PET-MAD proposed. Each functional has its own relaxations. Against measurements, the stiffness of stress-free cells in r²SCAN+rVV10 had errors of −16 to +14% (19 values) in AlN and its alloys."], "members": [{"member": "n = 0 (Al48N48)", "r²SCAN+rVV10": 384.0, "r²SCAN": 384.0, "PBEsol": 354.0, "LDA": 371.0}, {"member": "n = 4 (Al44Lu4N48)", "r²SCAN+rVV10": 330.0, "r²SCAN": 330.0, "PBEsol": 303.0, "LDA": 317.0}, {"member": "n = 8 (Al40Lu8N48)", "r²SCAN+rVV10": 291.0, "r²SCAN": 291.0, "PBEsol": 266.0, "LDA": 277.0}, {"member": "n = 16 (Al32Lu16N48)", "r²SCAN+rVV10": 228.0, "r²SCAN": 229.0, "PBEsol": 209.0, "LDA": 217.0}], "agreement": {"margin": 1.5, "all methods": {"on_each_member's_sign": {"agree": 4, "disagree": 0}, "on_each_pair's_order": {"agree": 6, "disagree": 0}}, "r²SCAN against r²SCAN+rVV10": {"on_each_member's_sign": {"agree": 4, "disagree": 0}, "on_each_pair's_order": {"agree": 6, "disagree": 0}, "mean_difference": 0.25, "mean_absolute_difference_as_percent_of_the_mean_size": 0.1, "mean_absolute_difference_in_changes_between_members_as_percent_of_their_mean_size": 0.6}, "PBEsol against r²SCAN+rVV10": {"on_each_member's_sign": {"agree": 4, "disagree": 0}, "on_each_pair's_order": {"agree": 6, "disagree": 0}, "mean_difference": -25.2, "mean_absolute_difference_as_percent_of_the_mean_size": 8.2, "mean_absolute_difference_in_changes_between_members_as_percent_of_their_mean_size": 6.9}, "LDA against r²SCAN+rVV10": {"on_each_member's_sign": {"agree": 4, "disagree": 0}, "on_each_pair's_order": {"agree": 6, "disagree": 0}, "mean_difference": -12.8, "mean_absolute_difference_as_percent_of_the_mean_size": 4.1, "mean_absolute_difference_in_changes_between_members_as_percent_of_their_mean_size": 1.8}}}]}